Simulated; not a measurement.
{"formula": "CaCr3(P2O7)2", "space_group": "P2_1/c", "property": "effective masses", "method": {"name": "r²SCAN+U without spin–orbit coupling or phonons, as the bare bands' conductivity masses, averaged over each edge's carriers at 300 K", "program": "The DFT code and BoltzTraP2 26.3.1"}, "notes": ["A carrier's mass is the harmonic mean over directions.", "The distance to the next band is the least at one k-point, among the states within 0.1 eV of the edge.", "The moments are held in their order, which a real crystal may have lost at 300 K. Another order, even of nearly the same energy, can halve or double a heavy mass.", "Values are capped at 50 mₑ. A heavier mass is only rough, and the interpolation's noise can make it far too light.", "These masses can depend strongly on the U, and with the same U two codes differed by a quarter in one of our tests. Real carriers in such a crystal may hop as small polarons, which are left out.", "The remaining notes are on the crystal's structure and ground state.", "In our tests on oxides, the gap in r²SCAN with a U missed measured ones by 0.5 eV on average, and was about as often too wide as too narrow.", "r²SCAN+U can choose the wrong magnetic order, or give one to a crystal that really has none."], "caution": "Some of these results are doubtful; see the notes after them.", "values": {"electron_mass_mₑ": 21, "electron_masses_by_direction_mₑ": {"along c": 7.0, "normal to the bc plane": "over 50", "along b": "over 50"}, "electron_density_of_states_mass_mₑ": 12, "effective_density_of_conduction_states_at_300_K_per_cm3": 9.8e+20, "distance_to_the_next_conduction_band_of_its_spin_eV": 0.0, "hole_mass_mₑ": "over 50", "hole_masses_by_direction_mₑ": {"at 6° from c": "over 50", "along b": "over 50", "at 6° from the normal to the bc plane": "over 50"}, "hole_density_of_states_mass_mₑ": 21, "effective_density_of_valence_states_at_300_K_per_cm3": 2.4e+21, "distance_to_the_next_valence_band_of_its_spin_eV": 0.0}, "structure": {"cell": {"a": 7.407, "b": 7.716, "c": 9.605, "beta": 109.6}, "sites": [["Ca", "2a", 0, 0, 0], ["Cr", "2b", 0.5, 0, 0], ["Cr", "4e", 0.3167, 0.1349, 0.483], ["P", "4e", 0.0885, 0.0545, 0.697], ["P", "4e", 0.3829, 0.7116, 0.1945], ["O", "4e", 0.12, 0.5146, 0.8315], ["O", "4e", 0.1307, 0.1913, 0.5975], ["O", "4e", 0.1766, 0.6263, 0.1639], ["O", "4e", 0.1875, 0.0932, 0.8608], ["O", "4e", 0.3363, 0.6143, 0.616], ["O", "4e", 0.494, 0.5957, 0.1256], ["O", "4e", 0.4727, 0.7169, 0.3638]], "relaxed_in": "r²SCAN+U (U = 1 eV on Cr)", "starting_structure": "a calculated one from the Materials Project"}, "ground_state": {"method": "r²SCAN+U", "program": "dft", "energy_above_hull_meV_per_atom": 59, "magnetic_order": "antiferromagnetic"}, "notes_on_the_results": {"notes": ["Electrons: 6.98 mₑ along c, 710 normal to the bc plane and 740 along b, with a harmonic mean of 20.5. Their density-of-states mass, with all bands and valleys, is 11.5 mₑ. At the edge's own wavevector, the next band of its spin lies 0.14 eV higher. Among the states within 0.1 eV of the edge, that vertical distance falls to zero.", "Holes: 59 mₑ at 6° from c, 350 along b and 420 at 6° from the normal to the bc plane, with a harmonic mean of 140. Their density-of-states mass, with all bands and valleys, is 20.7 mₑ. At the edge's own wavevector, the next band of its spin lies 0.04 eV lower. Among the states within 0.1 eV of the edge, that vertical distance falls to zero.", "The gap of these bands, 1.69 eV, is well under HSE06's, 3.63, but HSE06 can overstate the gaps of such compounds, so either may be the nearer.", "The magnetic cell is twice as large as the crystal's primitive cell. That folds the bands, so the next band can be the same one, brought from another wavevector."], "on_the_method": {"known_error": "We have no test on magnets or on bands as narrow as its electrons' and holes', whose masses depend strongly on the functional and the U, and whose real carriers often hop as small polarons."}}, "run_times": {"this_property": ["r²SCAN+U single point with band energies, 6 runs (88 atoms, 40 k-points, spin-polarised): from 2.3 min (bands at 1 k-point) to 28 min (bands at 320 k-points) on 16 vCPUs, summing to 71 min.", "BoltzTraP2, band interpolation and Boltzmann transport (88 atoms, 20 bands, 143 irreducible k-points): 5 s on 4 vCPUs (Intel Xeon).", "Together these used 19 vCPU-hours."]}}